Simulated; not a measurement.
{"formula": "PtB2S4O16", "space_group": "P-1", "property": "surface energy and band edges", "of": {"face": "(-1 1 1)", "termination": "O, with BO at 0.12 Å beneath it as cut"}, "method": {"name": "r²SCAN+rVV10 on a slab, with HSE06 for the band edges that are marked so", "program": "dft", "known_error": "In our tests on ten faces, ionisation energies were on average 0.4 eV off in HSE06 and 0.8 in r²SCAN, and up to 1.1 and 1.7 too low (MgO), and seven faces' affinities 0.3 and 0.4 eV off on average, and up to 0.9 and 1.2; the surface energy is untested."}, "notes": ["Layers, chains or molecules can stay where the learned potential left them, with forces under the limit, so the outer atoms' moves are unsure.", "The cut breaks 2.8 B–O (1.47 Å) bonds per nm², for the two new faces together.", "The slab is bare and stoichiometric. A learned potential (PET-OMat) chose its cut and starting positions, from which r²SCAN+rVV10 relaxed it, with its middle held. A reconstruction may have been missed.", "The remaining notes are on the crystal's structure and ground state.", "In our tests on compounds of Rh, Ir, Pd, Pt or Au with oxygen or a halogen, the gap in r²SCAN+rVV10 was typically 30 to 50% narrower than HSE06's, which may itself be too wide.", "With spin–orbit coupling a gap in r²SCAN+rVV10 is usually too narrow, so it needn't be nearer the real one than the gap without."], "caution": "The crystal's structure or ground state is in some doubt; see the notes after the results.", "values": {"surface_energy_J_per_m2": 0.41, "ionisation_energy_eV": 7.43, "electron_affinity_eV": 4.51, "ionisation_energy_hse06_eV": 8.33, "electron_affinity_hse06_eV": 3.85, "gap_at_face_eV": 2.92, "tensile_surface_stress_averaged_over_directions_N_per_m": 0.1, "outer_atoms_move_out_from_slab_middle_A": {"O": -0.12}}, "structure": {"cell": {"a": 5.354, "b": 7.218, "c": 7.866, "alpha": 73.12, "beta": 82.62, "gamma": 98.62}, "sites": [["Pt", "1a", 0, 0, 0], ["B", "2i", 0.0966, 0.2844, 0.4789], ["S", "2i", 0.0713, 0.4258, 0.7651], ["S", "2i", 0.2674, 1.031, 0.3193], ["O", "2i", 0.064, 0.0878, 0.2146], ["O", "2i", 0.1113, 0.4421, 0.3099], ["O", "2i", 0.1184, 0.749, 0.1127], ["O", "2i", 0.1704, 0.8197, 0.4523], ["O", "2i", 0.2068, 0.3709, 0.6076], ["O", "2i", 0.2757, 0.1589, 0.4433], ["O", "2i", 0.2608, 0.515, 0.8416], ["O", "2i", 0.5144, 1.0416, 0.2263]], "relaxed_in": "r²SCAN+rVV10", "starting_structure": "a guess, made by putting other elements into another crystal's structure, and relaxing or resizing it with learned potentials", "slab": {"atoms": 115, "thickness_A": 20.0, "surface_cell": {"a": 8.32, "b": 9.0, "gamma": 109.0}}}, "ground_state": {"method": "r²SCAN+rVV10", "program": "dft", "energy_above_hull_meV_per_atom": 6, "magnetic_order": "none"}, "notes_on_the_results": {"notes": ["The values leave out spin–orbit coupling, which takes the crystal's gap from 2.92 to 2.71 eV, and can move both band edges.", "Another cut of this face gives 0.31 J/m².", "The remaining notes are on the crystal's structure and ground state.", "The crystal's relaxation moved far from the starting structure."]}, "run_times": {"this_property": ["The learned potential PET-OMat, first guess at the structure, which DFT may not use (23 atoms): 20 s on 4 vCPUs (AMD EPYC).", "The learned potential PET-OMat, screening and relaxations of candidate slabs, 2 runs (at most 128 atoms): 3.0 min (1 face) and 11 min (14 faces) on 16 vCPUs.", "r²SCAN+rVV10 relaxation in a fixed cell, 6 runs (cell with vacuum): from 29 s (69 atoms, 9 k-points, 5 steps) to 54 s (115 atoms, 4 k-points, 8 steps) on 16 vCPUs (AMD EPYC), summing to 4.2 min.", "r²SCAN+rVV10 single point, 11 runs: from 5 s (23 atoms, 45 k-points) to 50 s (115 atoms, 9 k-points, cell with vacuum) on 16 vCPUs (AMD EPYC), summing to 3.7 min.", "r²SCAN+rVV10 single point with band energies, 5 runs: from 6 s (23 atoms, 45 k-points, bands at 1 k-point) to 85 s (115 atoms, 9 k-points, bands at 17 k-points, cell with vacuum) on 16 vCPUs (AMD EPYC), summing to 3.3 min.", "HSE06 single point with band energies (23 atoms, 45 k-points, bands at 3 k-points): 39 s on 16 vCPUs (AMD EPYC).", "HSE06 single point, 3 runs (4 k-points, cell with vacuum): from 23 s (46 atoms) to 67 s (69 atoms) on 16 vCPUs (AMD EPYC), summing to 2.6 min.", "Together these used 7.7 vCPU-hours.", "These runs were for 3 cuts of its faces together."]}}